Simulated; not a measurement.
{"formula": "Cs3Fe2Cl9", "space_group": "P6_3/mmc", "property": "band gap", "method": {"name": "HSE06, without phonons or spin–orbit coupling", "program": "dft", "known_error": "In our tests on 44 magnetic insulators of 3d metals, HSE06 missed the measured gap, mostly an edge of absorption, by 0.7 eV on average, and was usually too wide."}, "notes": ["Whether the gap is direct is judged in the zone of the magnetic cell, which is twice as large as the crystal's primitive cell and folds its bands.", "Excitations within a partly filled d shell can absorb light far below this gap.", "The remaining notes are on the crystal's structure and ground state.", "r²SCAN+U+rVV10 can choose the wrong magnetic order, or give one to a crystal that really has none."], "structure": {"cell": {"a": 7.195, "c": 17.697}, "sites": [["Cs", "2b", 0, 0, 0.25], ["Cs", "4f", "1/3", "2/3", 0.0816], ["Fe", "4f", "1/3", "2/3", 0.6545], ["Cl", "6h", 0.5154, 0.0308, 0.25], ["Cl", "12k", 0.1746, 0.3492, 0.5891]], "relaxed_in": "r²SCAN+U+rVV10 (U = 2.5 eV on Fe)", "starting_structure": "a measured one from the Crystallography Open Database"}, "values": {"band_gap_eV": 3.15, "gap_type": "direct", "least_direct_gap_eV": 3.15, "sizes_of_the_largest_moments_within_atomic_spheres_μB": {"Fe": 4.05, "Cl": 0.14}}, "measured": ["Measured: ordered moment 4.23 μB (for Fe, at 1.6 K, by neutron diffraction, on a powder).", "Measured: ordered moment 4.23 μB (hexagonal, for Fe, 1.6 K, powder neutron diffraction)."], "ground_state": {"method": "r²SCAN+U+rVV10", "program": "dft", "energy_above_hull_meV_per_atom": 0, "band_gap_eV": 2.37, "magnetic_order": "antiferromagnetic"}, "run_times": {"this_property": ["HSE06 single point with band energies (56 atoms, 4 k-points, bands at 3 k-points, spin-polarised): 2.3 min on 32 vCPUs (AMD EPYC)."]}}